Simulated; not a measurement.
{"formula": "Cu2GaSbS4", "space_group": "Pmn2_1", "property": "band gap", "method": {"name": "HSE06, without phonons or spin–orbit coupling, but for the values that name the coupling", "program": "dft", "known_error": "In our tests on 80 compounds of Cu or Ag, HSE06 missed the measured gap by 0.35 eV on average, and was usually too narrow."}, "notes": ["HSE06's band edges were sought on its k-mesh, at points where the ground state's bands lie at or near their edges, and where its own levels pointed to a narrower gap. So a place that symmetry doesn't fix is usually taken from those bands, and is only rough.", "The change that spin–orbit coupling makes to the gap is from HSE06 made self-consistent with it.", "Coordinates of k are in the reciprocal axes of the conventional cell."], "structure": {"cell": {"a": 7.801, "b": 6.525, "c": 6.525}, "sites": [["Cu", "4b", 0.2479, 0.1736, 0], ["Ga", "2a", 0, 0.3195, 0.4976], ["Sb", "2a", 0, 0.6622, 0.9985], ["S", "2a", 0, 0.2931, 0.8517], ["S", "2a", 0, 0.6584, 0.4285], ["S", "4b", 0.2253, 0.1476, 0.3503]], "relaxed_in": "r²SCAN", "starting_structure": "a calculated one from the Alexandria database"}, "values": {"band_gap_eV": 1.28, "gap_type": "indirect", "valence_top_at": "near k = (0.33, 0, 0.25)", "conduction_bottom_at": "near k = (0, 0, 0.48)", "least_direct_gap_eV": 1.62, "least_direct_gap_at": "near k = (0, 0.06, 0.41)", "band_gap_with_spin_orbit_eV": 1.25, "least_direct_gap_with_spin_orbit_eV": 1.58}, "ground_state": {"method": "r²SCAN", "program": "dft", "energy_above_hull_meV_per_atom": 113, "band_gap_eV": 0.79, "band_gap_with_spin_orbit_eV": 0.75, "magnetic_order": "none"}, "run_times": {"this_property": ["HSE06 single point with band energies, 2 runs (16 atoms): 36 s (3×3×3 k-mesh, bands at 3 k-points) and 74 s (54 k-points, bands at 12 k-points) on 16 vCPUs (AMD EPYC).", "HSE06 single point (16 atoms, 54 k-points): 33 s on 16 vCPUs (AMD EPYC).", "HSE06+SOC single point with band energies (16 atoms, 3×3×3 k-mesh, bands at 3 k-points): 1.9 min on 32 vCPUs (AMD EPYC).", "Together these used 98 vCPU-minutes."]}}